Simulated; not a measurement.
{"formula": "Sc4RhZn2Ga", "space_group": "R-3m", "property": "electric field gradients and quadrupole couplings", "method": {"name": "r²SCAN", "program": "dft", "known_error": "In our tests on 74 crystals, 83 quadrupole couplings of various elements lay typically 10% from the measured ones, and within 25% four times in five, though small ones can be far off."}, "notes": ["The gradients are for atoms at rest. Vzz is the tensor's principal value of largest size. A coupling is the size of eQVzz/h, for the isotope's tabulated quadrupole moment Q (Stone, IAEA, INDC(NDS)-0833, 2021). A site's number counts its element's sites in the structure's order."], "caution": "Some of these results are doubtful; see the notes after them.", "values": {"sites": {"Sc1": {"Vzz_1e21_V_per_m2": -1.12, "asymmetry": 0.0, "isotope": "45Sc", "quadrupole_coupling_size_MHz": 5.94, "highest_NQR_line_MHz": 1.27}, "Sc2": {"Vzz_1e21_V_per_m2": 1.36, "asymmetry": 0.0, "isotope": "45Sc", "quadrupole_coupling_size_MHz": 7.24, "highest_NQR_line_MHz": 1.55}, "Rh": {"Vzz_1e21_V_per_m2": 0.95, "asymmetry": 0.0}, "Zn": {"Vzz_1e21_V_per_m2": 0.67, "asymmetry": 0.0, "isotope": "67Zn", "quadrupole_coupling_size_MHz": 1.98, "highest_NQR_line_MHz": 0.594}, "Ga": {"Vzz_1e21_V_per_m2": -1.67, "asymmetry": 0.0, "Vzz_axis": "along c (towards a neighbouring Sc)", "isotope": "69Ga", "quadrupole_coupling_size_MHz": 6.92, "highest_NQR_line_MHz": 3.46}}}, "structure": {"cell": {"a": 4.668, "c": 22.839}, "sites": [["Sc", "6c", 0, 0, 0.1222], ["Sc", "6c", 0, 0, 0.3727], ["Rh", "3a", 0, 0, 0], ["Zn", "6c", 0, 0, 0.2497], ["Ga", "3b", 0, 0, 0.5]], "relaxed_in": "r²SCAN", "starting_structure": "a calculated one from the Alexandria database"}, "ground_state": {"method": "r²SCAN", "program": "dft", "energy_above_hull_meV_per_atom": 5, "magnetic_order": "none"}, "notes_on_the_results": {"notes": ["By Löwdin's projections, Ga's p orbital along the axis of Vzz holds 1.06 electrons, and the two across it 1.03 each on average. These counts move charge from anions to cations, so they compare only between sites with like neighbours, and to about 0.03 electron. In our tests an imbalance of under 0.2 electron followed the gradient poorly.", "At Sc1, Sc2, Rh and Zn, a coarser mesh of k-points may change the gradient by up to a quarter, or by 0.04 × 10²¹ V/m² where it is small."]}, "run_times": {"this_property": ["r²SCAN single point with electric field gradients (8 atoms, 2,916 k-points): 14 s on 16 vCPUs (AMD EPYC).", "r²SCAN single point with electric field gradients (8 atoms, 1,372 k-points): 25 s on 4 vCPUs (AMD EPYC).", "r²SCAN single point (8 atoms, 784 k-points): 22 s on 4 vCPUs (AMD EPYC).", "Together these used 6.9 vCPU-minutes."]}}